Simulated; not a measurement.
{"formula": "BaMgCoF7", "space_group": "P2_1/c", "property": "Bader charges", "method": {"name": "r²SCAN+U (U = 2.3 eV on Co), with Bader's analysis of the density", "program": "our DFT code", "known_error": "In our tests on over 100 crystals, our DFT code's and VASP's mean charges of an element differed by 0.01 e in the median, and by about 0.3 e at most, in perchlorates, where our DFT code's match a calculation with all the electrons."}, "notes": ["Sites are numbered by element in the order of the structure's list, and are given only where an element's atoms differ by 0.05 e or more.", "A Bader charge is not an oxidation state: in a salt it's usually smaller, and in an alloy it also counts how the atoms share the space.", "Our own script averages the atoms' charges, and gives any maximum of the density on a bond between two like atoms of a non-metal or metalloid to those atoms.", "The remaining notes are on the crystal's structure and ground state.", "In our tests on five chlorides and bromides, the gap in r²SCAN with a U was up to 1.5 eV too narrow. We have tested no fluoride, whose gap may be several eV too narrow.", "r²SCAN+U can choose the wrong magnetic order, or give one to a crystal that really has none."], "structure": {"cell": {"a": 5.569, "b": 9.79, "c": 9.454, "beta": 93.04}, "sites": [["Ba", "4e", 0.2334, 0.1845, 0.4989], ["Mg", "4e", 0.1965, 0.6034, 0.3105], ["Co", "4e", 0.3062, 0.6125, 0.6894], ["F", "4e", 0.0268, 0.7155, 0.752], ["F", "4e", 0.1185, 0.5408, 0.1241], ["F", "4e", 0.1262, 0.0479, 0.1302], ["F", "4e", 0.244, 0.6889, 0.5062], ["F", "4e", 0.3838, 0.5462, 0.866], ["F", "4e", 0.3858, 0.0531, 0.8745], ["F", "4e", 0.4758, 0.7173, 0.2502]], "relaxed_in": "r²SCAN+U (U = 2.3 eV on Co)", "starting_structure": "a calculated one from the Materials Project"}, "values": {"mean_charges_e": {"Ba": 1.77, "Mg": 1.79, "Co": 2.0, "F": -0.79}, "charges_of_unlike_sites_e": {"F1": -0.81, "F2": -0.86, "F3": -0.79, "F4": -0.78, "F5": -0.71, "F6": -0.8, "F7": -0.81}, "mean_basin_volumes_Å3": {"Ba": 23.2, "Mg": 4.5, "Co": 7.2, "F": 13.4}}, "ground_state": {"method": "r²SCAN+U", "program": "our DFT code", "energy_above_hull_meV_per_atom": 11, "magnetic_order": "antiferromagnetic"}, "run_times": {"this_property": ["Our DFT code, r²SCAN+U single point with Bader charges (40 atoms, 84 k-points, spin-polarised): 3.4 min on 16 vCPUs (Intel Xeon)."]}}